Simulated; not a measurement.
{"formula": "YAuGe", "space_group": "P6_3mc", "property": "relaxed structure and ground state", "method": {"name": "B3LYP", "program": "dft", "in_general": "The crystal is relaxed with density functional theory in a plane-wave PAW code, using B3LYP, a hybrid functional that was fitted to molecules, with a fifth of exact exchange, with spin. DFT starts from a learned potential's guess (PET-MAD or PET-OMat) where that lies near the starting structure, and from the starting structure too where the guess goes far. A few collinear magnetic orders are tried wherever a moment survives, and the relaxation keeps the starting symmetry unless such an order lowers it. All this is at 0 K, for perfectly ordered crystals, without zero-point energy, spin–orbit coupling, a Hubbard U or long-range dispersion forces. Here r²SCAN relaxes each crystal first and searches its magnetic orders. B3LYP then relaxes it again on a coarser k-mesh, and its energy is corrected to the usual mesh by the change that r²SCAN shows between the two. In HSE06, where we tested it, that leaves an error of about 2 meV per atom in an insulator, and up to 20 in a metal. Where both functionals give a crystal no moments and a gap of over 0.15 eV, and r²SCAN shows that the coarser mesh displaces its structure, that is corrected in the same way."}, "notes": ["B3LYP began from r²SCAN's result, and ran on a coarser k-mesh. Its energy is corrected to the usual mesh by the change that r²SCAN shows between the two, which in a metal leaves it uncertain by 5 to 20 meV per atom."], "values": {"volume_Å3_per_atom": 21.84, "density_g_per_cm3": 9.08, "formation_energy_eV_per_atom": -0.894, "band_gap_eV": 0.0, "magnetic_order": "none"}, "structure": {"cell": {"a": 4.489, "c": 7.51}, "sites": [["Y", "2a", 0, 0, 0], ["Au", "2b", "1/3", "2/3", 0.2125], ["Ge", "2b", "1/3", "2/3", 0.799]], "relaxed_in": "B3LYP", "starting_structure": "a measured one from the Crystallography Open Database", "before_relaxation": {"space_group": "P6_3mc", "cell": {"a": 4.41, "c": 7.309}, "sites": [["Y", "2a", 0, 0, 0], ["Au", "2b", "1/3", "2/3", 0.2159], ["Ge", "2b", "1/3", "2/3", 0.7909]]}}, "measured": ["Measured at an unlisted temperature: a = 4.410 Å and c = 7.309 Å (Schnelle et al., Journal of Physics Condensed Matter, 1997; COD 1510171). The relaxed volume is 6.5% larger. In the measured cell, the relaxed fractional coordinates put every atom within 0.05 Å of its measured place."], "notes_on_the_results": {"notes": ["Relaxed YAuGe: space group P6_3mc, 6 atoms in the primitive cell, 21.84 Å³ per atom, 9.08 g/cm³", "Neighbours: Y has 6 Ge (3 at 3.00 and 3 at 3.43 Å) and 6 Au (3 at 3.04 and 3 at 3.37 Å). Au has 4 Ge (3 at 2.67 and 1 at 3.11 Å) and 6 Y (3 at 3.04 and 3 at 3.37 Å). Ge has 4 Au (3 at 2.67 and 1 at 3.11 Å) and 6 Y (3 at 3.00 and 3 at 3.43 Å). The shortest Y–Y distance is 3.75 Å.", "Formation energy: −0.894 eV per atom, from hcp Y (space group P6_3/mmc, antiferromagnetic in the lowest state that our search found in B3LYP, unlike the real metal), fcc Au (space group Fm-3m) and Ge (space group Fd-3m).", "Magnetism: no moments. No lower state with moments came from a search in r²SCAN.", "r²SCAN had relaxed the crystal to 20.93 Å³ per atom.", "Band gap (B3LYP): none, so it is a metal."]}, "run_times": {"this_calculation": ["r²SCAN single point, 7 runs (6 atoms): from 8 s (320 k-points, light settings) to 21 s (847 k-points) on 4 vCPUs, summing to 92 s.", "r²SCAN relaxation (6 atoms, 405 k-points, 6 steps): 20 s on 4 vCPUs (AMD EPYC).", "B3LYP relaxation (6 atoms, 144 k-points, 7 steps): 2.5 min on 16 vCPUs (AMD EPYC).", "Together these used 48 vCPU-minutes."]}}